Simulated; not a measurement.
{"material": "Ti2InC", "structure_type": "space group P6_3/mmc", "space_group": "P6_3/mmc (194)", "method": "Plane-wave PAW DFT, on a perfect, fully ordered crystal. r²SCAN, PBEsol and RPBE each relaxed it at 0 K within its space group, and searched its primitive cell for a lower electronic or magnetic state. Each keeps its own lattice. The main method is r²SCAN, whose lattice and moments any further method takes, with no such search. Spin–orbit coupling is left out unless it's named. Each film or square line is a flawless single crystal at 295 K, with the bulk's bands, and with walls that are assumed to scatter every electron diffusely. Grain boundaries, liners, surface states and confinement are left out, so the narrowest widths only show that model's limit. It's solved in the relaxation-time approximation, in which each state takes the transport time of the nearest patch of the Fermi surface in the bulk's full Boltzmann solution for scattering by phonons. A mean is over 192 evenly spread orientations, as for long grains in series.", "lab_check": "This model passed its lab check on elemental metals' films. With diffuse faces the main method differed from 16 measured rises in resistivity of thin single-crystal films, of 6 elemental metals and nearly all from one laboratory, by 39% on average (12 too low), where our limit for passing is 50%, and gave about half of the one magnet's. It differed from 12 less certain values by a factor of 1.5 on average. An earlier study of this model missed a stricter limit on more films. Lines are unchecked. No compound has a firm check.", "conventional_cell_by_method": {"r²SCAN": {"a_A": 3.1316, "c_A": 14.1413}, "PBEsol": {"a_A": 3.1076, "c_A": 14.0328}, "RPBE": {"a_A": 3.1671, "c_A": 14.3439}}, "primitive_cell_in_r²SCAN": {"vectors_A": [[3.1316, 0.0, 0.0], [-1.5658, 2.7121, 0.0], [0.0, 0.0, 14.1413]], "fractional_sites": [["Ti", 0.3333, 0.6667, 0.5785], ["Ti", 0.6667, 0.3333, 0.0785], ["Ti", 0.6667, 0.3333, 0.4215], ["Ti", 0.3333, 0.6667, 0.9215], ["In", 0.3333, 0.6667, 0.25], ["In", 0.6667, 0.3333, 0.75], ["C", 0.0, 0.0, 0.0], ["C", 0.0, 0.0, 0.5]]}, "largest_difference_from_a_fuller_solution_on_the_Cartesian_axes_at_5_to_20_nm_percent": {"r²SCAN": 1.8, "PBEsol": 2.1, "RPBE": 1.7, "r²SCAN with spin–orbit coupling": 2.1}, "widths_nm": [2, 3, 4, 5, 7, 10, 15, 20, 30, 50], "mean_resistivity_uohm_cm": {"r²SCAN": {"bulk": 20.1, "film": [102.0, 77.6, 64.6, 56.5, 46.9, 39.2, 32.9, 29.7, 26.3, 23.7], "line": [220.0, 154.0, 121.0, 100.0, 77.3, 59.8, 46.1, 39.3, 32.5, 27.2]}, "PBEsol": {"bulk": 18.8, "film": [96.2, 73.4, 61.2, 53.6, 44.4, 37.1, 31.2, 28.0, 24.8, 22.3], "line": [211.0, 148.0, 116.0, 96.3, 74.0, 57.2, 44.1, 37.5, 30.9, 25.7]}, "RPBE": {"bulk": 21.9, "film": [107.0, 82.1, 68.6, 60.2, 50.1, 42.0, 35.4, 32.0, 28.4, 25.6], "line": [233.0, 163.0, 128.0, 107.0, 82.4, 63.9, 49.5, 42.2, 35.0, 29.4]}, "r²SCAN with spin–orbit coupling": {"bulk": 20.6, "film": [104.0, 79.1, 65.9, 57.6, 47.8, 40.0, 33.6, 30.3, 26.9, 24.2], "line": [224.0, 157.0, 123.0, 102.0, 78.6, 60.9, 47.0, 40.1, 33.2, 27.8]}}, "least_and_most_of_the_orientations_tried_in_r²SCAN_uohm_cm": {"film": {"5 nm": [13.5, 116.0], "10 nm": [11.2, 78.1], "20 nm": [9.81, 60.1]}, "line": {"5 nm": [22.9, 183.0], "10 nm": [16.2, 109.0], "20 nm": [12.6, 74.2]}}, "by_top_face_in_r²SCAN_uohm_cm": {"(0001), with the current along [11-20]": {"film": {"5 nm": 13.5, "10 nm": 11.2, "20 nm": 9.81}, "line": {"5 nm": 33.9, "10 nm": 21.1, "20 nm": 14.6}}, "(0001), with the current at right angles to [11-20]": {"film": {"5 nm": 13.5, "10 nm": 11.2, "20 nm": 9.81}, "line": {"5 nm": 22.9, "10 nm": 16.2, "20 nm": 12.6}}, "(10-10), with the current along [-12-10]": {"film": {"5 nm": 29.3, "10 nm": 18.9, "20 nm": 13.4}, "line": {"5 nm": 33.9, "10 nm": 21.1, "20 nm": 14.5}}, "(10-10), with the current at right angles to [-12-10]": {"film": {"5 nm": 93.3, "10 nm": 72.3, "20 nm": 59.0}, "line": {"5 nm": 132.0, "10 nm": 94.8, "20 nm": 71.7}}, "(11-20), with the current along [1-100]": {"film": {"5 nm": 16.3, "10 nm": 13.3, "20 nm": 11.3}, "line": {"5 nm": 22.9, "10 nm": 16.2, "20 nm": 12.6}}, "(11-20), with the current at right angles to [1-100]": {"film": {"5 nm": 87.9, "10 nm": 69.7, "20 nm": 57.9}, "line": {"5 nm": 131.0, "10 nm": 94.7, "20 nm": 71.7}}, "(10-11), with the current along [-12-10]": {"film": {"5 nm": 29.0, "10 nm": 18.7, "20 nm": 13.3}, "line": {"5 nm": 34.1, "10 nm": 21.2, "20 nm": 14.6}}, "(10-11), with the current at right angles to [-12-10]": {"film": {"5 nm": 111.0, "10 nm": 78.1, "20 nm": 60.1}, "line": {"5 nm": 162.0, "10 nm": 104.0, "20 nm": 73.4}}}, "mean_resistivity_of_a_10_nm_line": {"range_across_methods_as_percent_of_their_mean": 11.0, "over_copper's_in_the_same_functional": {"r²SCAN": 7.36, "PBEsol": 7.13, "RPBE": 7.37, "r²SCAN with spin–orbit coupling": 7.5}}, "mean_resistivity_of_a_5_nm_line": {"range_across_methods_as_percent_of_their_mean": 10.0, "over_copper's_in_the_same_functional": {"r²SCAN": 6.92, "PBEsol": 6.71, "RPBE": 6.92, "r²SCAN with spin–orbit coupling": 7.04}}, "run_times": ["r²SCAN relaxation of the crystal, with a search for lower electronic states, in the DFT code (8 atoms): 74 s on 32 vCPUs (AMD EPYC 9755).", "PBEsol relaxation of the crystal, with a search for lower electronic states, in the DFT code (8 atoms): 44 s on 32 vCPUs (Intel Xeon).", "RPBE relaxation of the crystal, with a search for lower electronic states, in the DFT code (8 atoms): 45 s on 32 vCPUs (AMD EPYC).", "r²SCAN phonons and phonon-limited resistivity, in the DFT code (8 atoms): 763 s on 32 vCPUs (Intel Xeon).", "PBEsol phonons and phonon-limited resistivity, in the DFT code (8 atoms): 76 s on one H100.", "RPBE phonons and phonon-limited resistivity, in the DFT code (8 atoms): 365 s on 32 vCPUs (AMD EPYC).", "r²SCAN with spin–orbit coupling phonons and phonon-limited resistivity, in the DFT code (8 atoms): 169 s on one H100."]}